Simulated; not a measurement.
{"formula": "Co2Ge3O8", "space_group": "C2/m", "property": "relaxed structure and formation energy", "method": {"name": "r²SCAN+U (U = 2.3 eV on Co)", "program": "dft", "known_error": "On oxides and halides with a U in our tests, it missed measured formation enthalpies by 0.03 eV per atom and volumes by 1% on average. Its competing phases and elements may have used any of our builds. Put on one zero, their energies agreed within 0.13 meV per atom in nine of ten, but about one magnetic run in fifty ended in another state."}, "notes": ["A learned potential took the relaxation's first steps, and DFT finished it. No distortion of lower symmetry was looked for, except any that an order of spins or orbitals brings, so the crystal may be unstable against one.", "The hull is built from a list of measured and predicted phases of these elements, in the same method. Most of those were relaxed by a learned potential and then loosely by DFT, which in a few left the potential's cell as it was.", "The energies of the metals with a U, and of O₂, F₂ and Cl₂, each have a shift that is fitted to measured formation enthalpies.", "A label such as Ge1 counts that element's sites, in the structure's order.", "The formation energy is relative to Co's fitted energy, diamond Ge and O₂'s fitted energy.", "Our list of phases has no other structure of this formula, so none was compared.", "Its gap is called direct or indirect in the zone of the magnetic cell, which is twice as large as the crystal's primitive cell and folds its bands.", "In our tests on oxides, the gap in r²SCAN with a U missed measured ones by 0.5 eV on average, and was about as often too wide as too narrow.", "r²SCAN+U can choose the wrong magnetic order, or give one to a crystal that really has none."], "caution": "Some of these results are doubtful; see the notes after them.", "values": {"formation_energy_eV_per_atom": -1.695, "energy_above_hull_meV_per_atom": 44, "band_gap_eV": 2.8, "gap_is_direct": true, "least_direct_gap_eV": 2.8, "density_g_per_cm3": 5.66, "volume_Å3_per_atom": 10.46, "magnetic_order": "antiferromagnetic", "kind_of_order_is_decided_in_this_method": true, "net_moment_μB_per_formula_unit": 0.0, "dimensions_of_bonding": 3, "is_polar": false, "nearest_neighbours_Å": {"Ge–O": 1.85, "Co–O": 1.98}, "neighbours": {"Co": "5 O (1 at 1.98, 2 at 2.04 and 2 at 2.17 Å) [distorted CoO₅ square pyramid]", "Ge1": "6 O (2 at 1.86 and 4 at 1.91 Å) [GeO₆ octahedron, angles 84 to 96°]", "Ge2": "6 O (2 at 1.85, 2 at 1.92 and 2 at 1.96 Å) [GeO₆ octahedron, angles 81 to 98°]", "O1": "3 Ge (1 at 1.86 and 2 at 1.96 Å)", "O2": "2 Ge at 1.85 Å and 1 Co at 1.98 Å", "O3": "2 Ge at 1.91 and 1.92 Å and 2 Co at 2.04 and 2.17 Å"}, "shortest_distances_of_other_pairs_Å": {"Ge–Ge": 2.77, "Co–Ge": 2.98, "Co–Co": 3.14}, "lowest_mixture_of_other_formulas": [{"formula": "Co2GeO4", "space_group": "Fd-3m", "share_of_atoms": 0.538, "formation_energy_eV_per_atom": -1.586, "structure_is_from": "the Materials Project"}, {"formula": "GeO2", "space_group": "P4_2/mnm", "share_of_atoms": 0.462, "formation_energy_eV_per_atom": -1.917, "structure_is_from": "the Materials Project"}], "energy_above_that_mixture_meV_per_atom": 44}, "measured": ["Measured on Ge3Co2O8 (ordered spinel, P4332): density 5.51 g/cm³ (X-ray density)."], "structure": {"cell": {"a": 9.839, "b": 5.733, "c": 4.904, "beta": 100.6}, "sites": [["Co", "4i", 0.2931, 0, 0.9173], ["Ge", "2a", 0, 0, 0], ["Ge", "4h", 0, 0.2581, 0.5], ["O", "4i", 0.0988, 0, 0.363], ["O", "4i", 0.396, 0, 0.6067], ["O", "8j", 0.1131, 0.2248, 0.8618]], "relaxed_in": "r²SCAN+U (U = 2.3 eV on Co)", "before_relaxation": {"source": "a calculated one from the Alexandria database", "space_group": "C2/m", "cell": {"a": 9.929, "b": 5.804, "c": 4.979, "beta": 100.32}, "sites": [["Co", "4i", 0.2938, 0, 0.9198], ["Ge", "2a", 0, 0, 0], ["Ge", "4h", 0, 0.2583, 0.5], ["O", "4i", 0.0991, 0, 0.3615], ["O", "4i", 0.396, 0, 0.6097], ["O", "8j", 0.1148, 0.2248, 0.8616]]}}, "notes_on_the_results": {"notes": ["Through its 5 O, Co shares edges with 2 Co and 1 Ge, and corners with 8 Ge. Through its 6 O, Ge1 shares edges with 2 Co and 4 Ge, and corners with 4 Co. Through its 6 O, Ge2 shares edges with 4 Ge, and corners with 6 Co.", "Occupations of the d shells' natural orbitals, out of 1 for each spin, with U = 2.3 eV on Co: Co, majority 1.00 × 4, 0.99 and minority 0.99 × 2, 0.11, 0.08, 0.05.", "The electrons with a U may settle in several states, and this is the lowest that a search found in this cell."]}, "run_times": {"relaxation_and_ground_state": ["The learned potential PET-OMat, first guess at the structure, which DFT may not use (13 atoms): 16 s on 4 vCPUs (AMD EPYC).", "r²SCAN+U single point, 16 runs: from 8 s (13 atoms, 48 k-points, light settings) to 22 s (13 atoms, 72 k-points, spin-polarised) on 4 vCPUs (AMD EPYC), summing to 4.7 min.", "r²SCAN+U single point, 6 runs (spin-polarised): from 5 s (26 atoms, 24 k-points, light settings) to 23 s (26 atoms, 144 k-points) on 16 vCPUs (AMD EPYC), summing to 73 s.", "r²SCAN+U search for the lowest filling of the orbitals, 2 runs (spin-polarised, light settings): 19 s (26 atoms, 12 k-points) and 44 s (13 atoms, 3×3×3 k-mesh) on 4 vCPUs (AMD EPYC).", "r²SCAN+U relaxation (13 atoms, 72 k-points, spin-polarised, 7 steps): 11 s on 16 vCPUs (Intel Xeon).", "r²SCAN+U single point with band energies, 2 runs (26 atoms, 144 k-points, spin-polarised): 21 s (bands at 5 k-points) and 57 s (bands at 102 k-points) on 16 vCPUs.", "Together these used 67 vCPU-minutes."]}}